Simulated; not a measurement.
{"material": "amorphous SiO₂/largely crystalline HfO₂ with an oxide layer of 75% Zr and 25% Sr", "family": "dipole layers between amorphous silica and largely crystalline hafnia", "design": {"dopant": "Sr", "codopant": "Zr", "share": 75}, "added_cations_1e14_per_cm2": {"Sr": 1.81, "Zr": 5.44}, "method": "Learned potentials made this structure. NEP89 quenched the two films, and PET-MAD relaxed them, and then, with every mass set to 25 u, melted the middle of the stack at 5000 K, held it at 3200 K for 4.5 ps, cooled it to 1400 K in 9 ps and then to 100 K, and relaxed it. r²SCAN at 500 eV (PAW, Γ point, dipole correction) then relaxed it for up to 12 steps, towards 0.12 eV/Å. Atoms tagged 0 stayed where the potentials put them, and those tagged 2 moved as one body. The undoped stacks' and crystalline oxides' values were calculated beforehand in the DFT code, with the same PAW files. A threshold shift is the vacuum step of a blank, which is the same stack with a layer of HfO₂, less this stack's.", "check_against_measurements": "This method missed its check: for six elements, differences between mean shifts were 0.32 V off, where 0.25 was allowed and predicting no change gives 0.44. That supports a large change's direction, and not its size. The other quantities are unchecked. Measured with Sr alone, in other stacks: the most negative of five caps of unknown dose (Kirsch et al., Applied Physics Letters, 2008), whose shifts were 0.25 to 0.6 V in size (Sivasubramani et al., VLSI Symposium 2007). No measured shift was compared for Zr.", "limits": "There is no silicon channel, gate metal or fixed charge, and the layer was put at the interface by hand. The potentials have no explicit long-range electrostatics. PET-MAD's energies favour large dipoles more than r²SCAN's do, so it probably exaggerates differences between layers. The slab's free faces can set its gap. The melt's height is fixed by an assumed volume for each oxide, which the added thickness mostly repeats.", "note": "This is one small glass. Its step scatters from glass to glass by 0.6 to 1.2 V, depending on the layer, so only the mean of many is a prediction. A state's shares are as the DFT code divides it among the atoms, and another division would give other shares.", "zero_of_the_shifts": "The blank only adds HfO₂ to HfO₂, which should shift nothing, yet its vacuum step lies 0.26 ± 0.05 V from that of the stack with no layer, for an unknown cause. So the zero of these shifts is unsure by about that much, and those from the blank were mostly more negative than the measured ones.", "threshold_shift_of_all_cells_V": {"mean": -0.429, "standard_error": 0.064, "cells": 127, "mean_from_the_stack_with_no_layer": -0.161}, "r2SCAN": {"vacuum_step_hafnia_less_silica_eV": -1.128, "slab_gap_eV": 4.181, "highest_filled_state_shares": {"O": 0.95, "Si": 0.03, "Hf": 0.01, "Zr": 0.01, "Sr": 0.0}, "lowest_empty_state_shares": {"O": 0.35, "Si": 0.0, "Hf": 0.25, "Zr": 0.4, "Sr": 0.0}, "threshold_shift_V": -0.727, "largest_force_left_eV_per_angstrom": 0.072, "dopants": {"Sr": {"effective_coordination_number": 4.92, "oxygen_bond_angstrom": 2.521, "share_of_its_oxygens_on_Si": 0.55, "share_of_its_oxygens_on_Hf": 0.27}, "Zr": {"effective_coordination_number": 4.98, "oxygen_bond_angstrom": 2.057, "share_of_its_oxygens_on_Si": 0.35, "share_of_its_oxygens_on_Hf": 0.65}}, "Si_O_Si_bridges": 40, "oxygens_on_one_Si": 16, "O_O_bonds": 0}, "structure_from_the_learned_potentials": {"cell_angstrom": [10.5, 10.5, 29.0], "elements": "O O O O O O O O O O Si O O Si O Si O Si Si Si O O Si O Si Si O O O O O O O O O Si Si Si Si O O O O Si Si Si Si O O O O O O Si O Si Si Si O Si Si O O O Si O O O O O O O Hf O O Hf O O O Hf Hf O Hf O Hf Hf Hf Hf O Hf O O Hf O O O Hf Hf Hf O O O O O O O O O O O O Hf Hf O Hf Hf O O O Hf O O Hf O O O O O Hf O O O O O O Hf O O Hf O O O O Hf O O O O Zr Zr O O Zr Sr O Zr Zr O O O Zr O O Sr O O", "tags": "0000001010011001100101110011100000010111111100110101001010111010101111111112112222111122112121221122222111122212112212111111212121221221221122221111111111111111111111", "positions_angstrom": [[5.554, 1.892, 6.06], [6.562, 4.452, 5.552], [10.26, 9.547, 7.497], [0.335, 1.472, 8.616], [4.855, 10.169, 7.424], [3.696, 0.195, 5.084], [5.34, 4.052, 12.485], [0.95, 10.071, 5.171], [4.469, 0.789, 11.232], [6.982, 8.707, 7.525], [5.445, 3.518, 6.354], [6.957, 3.844, 19.255], [5.789, 9.218, 12.134], [2.313, 3.588, 5.988], [0.058, 5.784, 7.763], [3.54, 7.427, 9.527], [10.278, 3.171, 13.35], [0.138, 5.9, 6.148], [1.889, 1.726, 8.22], [2.972, 1.633, 16.404], [4.656, 7.613, 8.33], [2.107, 7.238, 8.793], [6.137, 4.795, 16.348], [8.062, 3.484, 8.809], [2.177, 0.62, 5.544], [10.296, 10.442, 8.826], [7.024, 2.396, 10.856], [3.524, 9.129, 14.059], [9.564, 3.108, 10.818], [8.821, 9.131, 5.467], [3.919, 3.954, 5.896], [5.776, 3.847, 7.944], [0.394, 7.495, 5.799], [2.238, 0.575, 7.152], [6.264, 9.827, 5.284], [4.885, 9.763, 10.946], [7.304, 8.705, 5.912], [3.316, 1.867, 10.831], [0.927, 6.138, 9.077], [2.483, 2.001, 14.903], [0.28, 9.743, 10.196], [2.157, 1.872, 11.915], [3.654, 8.75, 10.49], [2.973, 4.761, 10.789], [7.601, 5.665, 5.994], [6.919, 4.729, 8.748], [9.487, 3.965, 12.199], [7.366, 5.719, 15.87], [7.612, 5.646, 7.617], [3.885, 6.063, 10.333], [9.173, 5.46, 5.548], [10.273, 0.816, 14.949], [2.057, 3.175, 7.535], [10.387, 9.056, 5.955], [1.075, 9.864, 12.868], [5.102, 0.3, 5.94], [6.607, 3.814, 11.577], [5.566, 8.991, 8.29], [1.617, 4.89, 9.86], [10.31, 9.805, 11.806], [8.429, 2.308, 9.887], [7.103, 7.134, 5.457], [3.766, 3.385, 10.43], [1.957, 2.213, 5.122], [0.015, 6.943, 11.685], [1.336, 4.87, 5.638], [5.958, 9.557, 9.726], [6.663, 5.065, 10.336], [9.481, 0.58, 12.243], [10.369, 6.831, 10.071], [2.833, 1.3, 9.41], [8.758, 0.775, 9.345], [6.457, 5.686, 19.719], [8.049, 0.944, 16.558], [2.634, 6.453, 14.923], [1.275, 7.128, 22.384], [1.269, 6.847, 20.316], [9.657, 3.842, 18.738], [8.274, 5.763, 23.86], [10.025, 4.463, 23.488], [4.777, 1.879, 22.387], [4.777, 5.76, 23.856], [10.28, 5.465, 19.767], [8.232, 1.58, 20.115], [1.065, 2.851, 18.28], [1.829, 8.252, 14.078], [6.523, 9.712, 23.486], [6.528, 4.467, 23.487], [4.935, 4.572, 15.32], [8.124, 2.526, 18.063], [6.523, 8.24, 22.094], [9.941, 1.484, 18.035], [1.274, 1.878, 22.388], [1.593, 4.406, 19.549], [1.274, 8.568, 23.909], [8.273, 0.51, 23.863], [2.981, 5.863, 19.781], [9.968, 0.452, 19.838], [10.023, 9.714, 23.487], [3.026, 2.989, 22.102], [10.025, 2.99, 22.1], [8.272, 8.569, 23.906], [4.778, 3.32, 23.913], [7.537, 7.946, 13.937], [1.111, 4.333, 16.821], [6.926, 7.258, 18.402], [4.903, 1.656, 20.259], [4.771, 0.51, 23.859], [10.025, 8.239, 22.097], [3.025, 8.241, 22.097], [2.677, 4.788, 12.354], [8.274, 7.128, 22.381], [10.381, 10.323, 16.616], [1.04, 8.886, 15.832], [4.774, 7.128, 22.382], [3.026, 4.463, 23.489], [1.014, 1.73, 20.123], [1.276, 5.759, 23.857], [6.286, 0.015, 14.626], [4.094, 5.282, 13.688], [6.755, 3.35, 16.733], [4.785, 7.01, 20.082], [8.823, 8.065, 18.653], [9.576, 8.291, 11.982], [8.276, 3.32, 23.913], [8.442, 6.534, 20.189], [10.022, 5.711, 21.901], [8.148, 9.537, 19.865], [8.275, 1.877, 22.388], [1.422, 7.234, 12.339], [1.274, 3.317, 23.916], [3.017, 0.462, 21.902], [6.382, 1.4, 18.303], [3.025, 5.712, 21.902], [10.02, 0.461, 21.903], [6.444, 0.194, 19.887], [4.774, 8.568, 23.91], [6.522, 0.462, 21.902], [1.301, 6.206, 16.497], [10.426, 9.436, 18.636], [1.272, 0.509, 23.861], [6.526, 5.712, 21.899], [6.528, 2.99, 22.099], [3.023, 9.715, 23.487], [5.445, 9.51, 18.602], [5.56, 8.464, 16.181], [7.88, 4.043, 12.606], [4.522, 4.47, 19.952], [5.451, 8.71, 14.073], [1.031, 1.556, 13.529], [3.224, 2.821, 17.613], [10.215, 6.609, 18.074], [4.982, 2.971, 18.764], [7.194, 7.256, 11.686], [8.702, 8.754, 16.724], [6.184, 0.034, 16.588], [4.955, 7.659, 17.891], [5.153, 6.814, 13.248], [1.634, 1.017, 17.14], [4.364, 0.845, 16.492], [8.533, 7.21, 15.386], [5.432, 5.446, 17.708], [2.972, 6.8, 17.928], [8.092, 1.495, 14.008], [9.768, 5.585, 12.177], [10.39, 6.613, 15.099]]}, "structure_after_r2SCAN": {"cell_angstrom": [10.5, 10.5, 29.0], "elements": "O O O O O O O O O O Si O O Si O Si O Si Si Si O O Si O Si Si O O O O O O O O O Si Si Si Si O O O O Si Si Si Si O O O O O O Si O Si Si Si O Si Si O O O Si O O O O O O O Hf O O Hf O O O Hf Hf O Hf O Hf Hf Hf Hf O Hf O O Hf O O O Hf Hf Hf O O O O O O O O O O O O Hf Hf O Hf Hf O O O Hf O O Hf O O O O O Hf O O O O O O Hf O O Hf O O O O Hf O O O O Zr Zr O O Zr Sr O Zr Zr O O O Zr O O Sr O O", "tags": "0000001010011001100101110011100000010111111100110101001010111010101111111112112222111122112121221122222111122212112212111111212121221221221122221111111111111111111111", "positions_angstrom": [[5.554, 1.892, 6.06], [6.562, 4.452, 5.552], [10.26, 9.547, 7.497], [0.335, 1.472, 8.616], [4.855, 10.169, 7.424], [3.696, 0.195, 5.084], [5.315, 3.957, 12.466], [0.95, 10.071, 5.171], [4.432, 0.726, 11.265], [6.982, 8.707, 7.525], [5.445, 3.518, 6.354], [6.885, 3.622, 19.284], [5.726, 9.111, 12.161], [2.313, 3.588, 5.988], [0.058, 5.784, 7.763], [3.536, 7.388, 9.517], [10.232, 3.058, 13.372], [0.138, 5.9, 6.148], [1.889, 1.726, 8.22], [2.922, 1.43, 16.441], [4.656, 7.613, 8.33], [2.097, 7.204, 8.796], [6.072, 4.584, 16.371], [8.074, 3.487, 8.804], [2.177, 0.62, 5.544], [10.296, 10.442, 8.826], [6.996, 2.349, 10.8], [3.484, 8.975, 14.094], [9.548, 3.032, 10.825], [8.821, 9.131, 5.467], [3.919, 3.954, 5.896], [5.776, 3.847, 7.944], [0.394, 7.495, 5.799], [2.238, 0.575, 7.152], [6.264, 9.827, 5.284], [4.854, 9.704, 10.969], [7.304, 8.705, 5.912], [3.274, 1.805, 10.86], [0.922, 6.103, 9.083], [2.432, 1.832, 14.947], [0.255, 9.718, 10.199], [2.117, 1.797, 11.953], [3.628, 8.695, 10.499], [2.97, 4.716, 10.774], [7.601, 5.665, 5.994], [6.919, 4.729, 8.748], [9.459, 3.864, 12.216], [7.3, 5.504, 15.872], [7.612, 5.646, 7.617], [3.889, 6.012, 10.305], [9.173, 5.46, 5.548], [10.226, 0.667, 14.989], [2.057, 3.175, 7.535], [10.387, 9.056, 5.955], [1.047, 9.755, 12.895], [5.102, 0.3, 5.94], [6.583, 3.741, 11.558], [5.566, 8.991, 8.29], [1.616, 4.846, 9.846], [10.295, 9.721, 11.813], [8.412, 2.28, 9.86], [7.103, 7.134, 5.457], [3.731, 3.319, 10.437], [1.957, 2.213, 5.122], [-0.025, 6.85, 11.697], [1.336, 4.87, 5.638], [5.93, 9.536, 9.744], [6.654, 5.025, 10.343], [9.464, 0.487, 12.277], [10.35, 6.759, 10.084], [2.797, 1.259, 9.427], [8.754, 0.754, 9.317], [6.387, 5.464, 19.748], [8.003, 0.744, 16.606], [2.587, 6.292, 14.937], [1.209, 6.868, 22.424], [1.208, 6.609, 20.353], [9.604, 3.621, 18.769], [8.209, 5.503, 23.9], [9.959, 4.203, 23.528], [4.712, 1.619, 22.427], [4.712, 5.5, 23.896], [10.22, 5.247, 19.802], [8.169, 1.356, 20.158], [1.006, 2.632, 18.328], [1.792, 8.1, 14.11], [6.457, 9.452, 23.526], [6.462, 4.207, 23.527], [4.878, 4.366, 15.331], [8.07, 2.324, 18.105], [6.458, 7.98, 22.134], [9.89, 1.261, 18.084], [1.208, 1.618, 22.428], [1.525, 4.174, 19.603], [1.208, 8.308, 23.949], [8.207, 0.25, 23.903], [2.918, 5.627, 19.816], [9.907, 0.222, 19.874], [9.957, 9.454, 23.527], [2.96, 2.729, 22.142], [9.96, 2.73, 22.14], [8.206, 8.309, 23.946], [4.713, 3.06, 23.953], [7.519, 7.796, 13.956], [1.062, 4.135, 16.87], [6.861, 7.042, 18.438], [4.846, 1.41, 20.301], [4.706, 0.25, 23.899], [9.959, 7.979, 22.137], [2.959, 7.981, 22.137], [2.663, 4.744, 12.337], [8.209, 6.868, 22.421], [10.314, 10.138, 16.642], [0.97, 8.706, 15.846], [4.708, 6.868, 22.422], [2.96, 4.203, 23.529], [0.952, 1.495, 20.166], [1.21, 5.499, 23.897], [6.267, -0.165, 14.682], [4.064, 5.15, 13.707], [6.699, 3.144, 16.767], [4.714, 6.775, 20.116], [8.764, 7.848, 18.678], [9.55, 8.211, 11.978], [8.21, 3.06, 23.953], [8.384, 6.31, 20.224], [9.956, 5.451, 21.941], [8.092, 9.317, 19.894], [8.209, 1.617, 22.428], [1.375, 7.123, 12.366], [1.209, 3.057, 23.956], [2.952, 0.202, 21.942], [6.328, 1.187, 18.344], [2.959, 5.452, 21.942], [9.955, 0.201, 21.943], [6.391, -0.024, 19.925], [4.709, 8.308, 23.95], [6.456, 0.202, 21.942], [1.257, 6.001, 16.524], [10.36, 9.218, 18.656], [1.206, 0.249, 23.901], [6.461, 5.452, 21.939], [6.462, 2.73, 22.139], [2.958, 9.455, 23.527], [5.414, 9.289, 18.627], [5.503, 8.258, 16.205], [7.849, 3.938, 12.605], [4.472, 4.241, 19.98], [5.405, 8.562, 14.106], [0.98, 1.421, 13.561], [3.163, 2.6, 17.661], [10.157, 6.388, 18.113], [4.922, 2.734, 18.808], [7.156, 7.181, 11.701], [8.618, 8.55, 16.763], [6.143, -0.172, 16.64], [4.893, 7.448, 17.917], [5.135, 6.671, 13.284], [1.586, 0.798, 17.168], [4.31, 0.632, 16.518], [8.467, 7.009, 15.411], [5.378, 5.242, 17.73], [2.911, 6.559, 17.962], [8.042, 1.366, 14.057], [9.728, 5.488, 12.184], [10.329, 6.428, 15.14]]}, "run_times": ["melt and quench of 2 cells with the learned potential PET-MAD, 64 runs (166 atoms): 2,000 to 5,212 s each on 4 vCPUs (AMD EPYC, Intel Xeon).", "r²SCAN relaxation, 128 runs (166 atoms): 101 to 847 s each on 16 vCPUs (AMD EPYC, Intel Xeon).", "HSE06 single point, 4 runs (166 atoms): 490 to 643 s each on 16 vCPUs (AMD EPYC)."]}